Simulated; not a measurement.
{"formula": "ZnCrSnS4", "space_group": "Imma", "property": "magnetic ground state among collinear orders", "method": {"name": "r²SCAN", "program": "dft", "known_error": "On metals of V to Ni other than oxides and halides in our tests, it told rightly whether a magnet has a net moment or is an antiferromagnet in 82 of 96, made strong magnets' net moments 14% too large on average, and gave moments to 13 of 22 that have no magnetic order. Its competing phases and elements may have used any of our builds. Put on one zero, their energies agreed within 0.13 meV per atom in nine of ten, but about one magnetic run in fifty ended in another state."}, "notes": ["The moments are spins alone, and a site's is that within a sphere whose radius is about 0.4 of its atom's shortest bond.", "A label such as S1 counts that element's sites, in the structure's order.", "The values with spin–orbit coupling rest on a further run, with no atom moved and the spins started along c. All the others leave it out.", "The polarisation is averaged over about 0.1 eV.", "Moments that are too large can reverse the polarisation's sign, as they do in iron.", "In our tests r²SCAN made most magnetic metals' net moments too large, a few by over half. A weak moment can be several times too large, and even a large one may not be real.", "Without a U, r²SCAN can turn an insulating sulfide or selenide with moments into a metal, as r²SCAN did GaV₄S₈ in our tests, though most such metals had no gap in HSE06 either."], "caution": "Some of these results are doubtful; see the notes after them.", "values": {"magnetic_order": "ferromagnetic", "kind_of_order_is_decided_in_this_method": true, "net_moment_μB_per_formula_unit": 2.73, "magnetisation_T": 0.23, "site_moments_μB": {"Cr": 2.8, "Sn": -0.07, "S1": -0.07, "S2": -0.06}, "spin_polarisation_at_fermi_level_percent": 26, "with_spin_orbit": {"sizes_of_spin_moments_μB": {"Cr": 2.82}, "net_spin_moment_μB_per_formula_unit": 2.79}, "without_it_on_the_same_k_points": {"sizes_of_spin_moments_μB": {"Cr": 2.82}, "net_spin_moment_μB_per_formula_unit": 2.79}, "list_of_orders": [{"order": "parallel spins", "energy_meV_per_magnetic_atom": 0}, {"order": "spins opposed in none of the Cr–Cr pairs at 3.65 Å, 1/4 at 6.38 Å and 3/10 at 7.35 Å", "energy_meV_per_magnetic_atom": 21}, {"order": "spins opposed in half of the Cr–Cr pairs at 3.65 Å, half at 6.38 Å and 2/5 at 7.35 Å", "energy_meV_per_magnetic_atom": 42}, {"order": "spins opposed in none of the Cr–Cr pairs at 3.65 Å, half at 6.38 Å and 3/5 at 7.35 Å", "energy_meV_per_magnetic_atom": 55}, {"order": "spins opposed in all of the Cr–Cr pairs at 3.65 Å, all at 6.38 Å and none at 7.35 Å", "energy_meV_per_magnetic_atom": 61}]}, "structure": {"cell": {"a": 7.296, "b": 7.351, "c": 10.427}, "sites": [["Zn", "4e", 0, 0.25, 0.628], ["Cr", "4c", 0.25, 0.25, 0.25], ["Sn", "4a", 0, 0, 0], ["S", "8h", 0, 0.0238, 0.2505], ["S", "8i", 0.2459, 0.25, 0.4812]], "relaxed_in": "r²SCAN", "starting_structure": "a calculated one from the Alexandria database"}, "ground_state": {"method": "r²SCAN", "program": "dft", "energy_above_hull_meV_per_atom": 99}, "notes_on_the_results": {"notes": ["By their coarse meshes of k-points, the list's energies can be several meV off.", "This is the lowest state found from 12 collinear starts. The list's distances and energies, per Cr, are from rougher runs with fewer k-points, on the structure relaxed from parallel spins. With the two compared states relaxed and with the full k-points, the best other state lies 16.7 meV per Cr higher. The best other state turns over less often than the simplest orders do, as with two layers up and two down, or unevenly, as with one spin in four. Against parallel spins, the lowest of the simplest lies at +52 meV per Cr with the full k-points. The list leaves out further states, from +58 up."]}}